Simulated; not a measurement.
{"formula": "Ni4RhAl5", "space_group": "P4/mmm", "property": "optical response and colour of a metal", "method": {"name": "r²SCAN", "program": "dft", "known_error": "In our tests on 21 metals, its reflectance near 633 nm missed the measured one by 4 percentage points in the median, but by 19 to 28 in copper, TiN and AuAl₂, and in an earlier test by 38 in VN."}, "notes": ["The spectrum is that of independent particles, without local fields or spin–orbit coupling. The free electrons' damping isn't calculated, but taken as 0.1 eV. The transitions between bands are smeared by 0.1 eV, and their lifetimes, which would smooth peaks and dips, are left out.", "A reflectance is a flat surface's at normal incidence, and the colour is that of its mirror reflection in daylight. They and ε are means over polarisations. The film is free-standing and has that mean ε, and the sunlight is AM1.5G. The sphere is far smaller than the wavelength, and a value for a range is a mean over photon energy. The dip is the lowest clear local minimum from 390 to 750 nm, and its place is only rough.", "The lowest plasmon is taken as the first energy at which ε₁ rises through zero with an ε₂ under 2, or under 5 if that zero is sharp. The strongest peak of energy loss can lie far higher. Over 8 eV ε₁ often grazes zero, so the plasmon can be many eV wide, and another zero could have counted. Its energy hasn't been tested against measurement."], "values": {"unscreened_plasma_energy_of_free_electrons_eV": 5.86, "least_unscreened_plasma_energy_over_polarisations_eV": 5.48, "polarisation_of_plasmon_and_onset": "none, as they are those of the mean ε", "lowest_plasmon_eV": 18.57, "interband_onset_eV": null, "reflectance_percent": {"450 nm": 43, "550 nm": 36, "633 nm": 42, "650 nm": 46}, "permittivity_at_633_nm": {"ε1": -1.5, "ε2": 7.4}, "dip_in_reflectance": {"wavelength_nm": 570, "reflectance_percent": 36}, "interband_ε2": {"0.5 eV": 54, "0.75 eV": 19, "1 eV": 15, "1.25 eV": 14, "1.5 eV": 8.6, "2 eV": 7.1, "3 eV": 11, "5 eV": 9.4}, "plasmonic_quality_−ε1/ε2_at_633_nm": 0.2, "colour_CIELAB": {"L*": 68, "a*": 5, "b*": -5, "C*": 7}, "sunlight_absorbed_by_an_opaque_piece_percent": 39, "daylight_through_a_10_nm_film_percent": 44, "width_of_hyperbolic_range_eV": 0.0, "absorption_of_a_small_sphere_in_water_um2_per_um3": {"400 to 700 nm": 22, "700 to 1350 nm": 7.6}, "mean_interband_ε2_from_800_to_2500_nm": 18}, "structure": {"cell": {"a": 2.892, "c": 14.414}, "sites": [["Ni", "2g", 0, 0, 0.2052], ["Ni", "2g", 0, 0, 0.4016], ["Rh", "1a", 0, 0, 0], ["Al", "1d", 0.5, 0.5, 0.5], ["Al", "2h", 0.5, 0.5, 0.1073], ["Al", "2h", 0.5, 0.5, 0.3037]], "relaxed_in": "r²SCAN", "starting_structure": "a calculated one from the Alexandria database"}, "ground_state": {"method": "r²SCAN", "program": "dft", "energy_above_hull_meV_per_atom": 11, "magnetic_order": "none"}, "notes_on_the_results": {"notes": ["The free electrons' plasma energy is 5.86 eV (6.0 across c and 5.5 along c). The mean ε₁ first rises through zero at 2.05 eV, but with an ε₂ of 7.7 that is too damped to count as a plasmon. The lowest zero that is sharp, or has little loss, is the plasmon at 18.57 eV.", "Up to 8 eV, the mean ε₂ of the transitions between bands has local peaks of 12 at 2.8 eV, 9.8 at 5.1 eV and 9.6 at 6.1 eV. It is already over 1 at 0.3 eV, the lowest energy that is looked at, so no onset is given. A clear window, in which it stays under 1 just above the plasmon, is looked for only where the plasmon lies under 5 eV.", "At 633 nm, depending on the polarisation, it reflects 41% across c and 44% along c, a contrast of 3 points.", "Between 0.5 and 5 eV, a small sphere of it in water absorbs with its most prominent peak at 1.89 eV, where its cross-section for each volume is 27 μm² per μm³ and ε is −3.6 + 6.8i for the polarisation that absorbs most. By 5 eV that cross-section has risen further, to 43. The sphere's plasmon needs ε₁ near −3.5 and a small ε₂.", "From 5.14 eV to 5.59 eV, ε₁ is negative for one polarisation and positive for another, and that is the widest of several such stretches. But to count as hyperbolic it has to be larger in size than ε₂ in both, and no such range is 0.05 eV wide. Within that stretch it comes nearest at 5.28 eV, where ε is 1.9 + 7.9i across c and −2.5 + 10i along c."]}, "run_times": {"this_property": ["r²SCAN single point with independent-particle optics (10 atoms, 484 k-points, 242-point k-mesh for the optics, 119 bands, k·p interpolation between the k-points): 71 s on 4 vCPUs (AMD EPYC)."]}}